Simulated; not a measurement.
{"formula": "Ba2P2O7", "space_group": "P1", "property": "relaxed structure and formation energy", "method": {"name": "r²SCAN", "program": "dft", "known_error": "On oxides and halides in our tests, it missed measured formation enthalpies by 0.07 eV per atom and volumes by 1% on average. Its competing phases and elements may have used any of our builds. Put on one zero, their energies agreed within 0.13 meV per atom in nine of ten, but about one magnetic run in fifty ended in another state."}, "notes": ["The hull is built from a list of measured and predicted phases of these elements, in the same method. Most of those were relaxed by a learned potential and then loosely by DFT, which in a few left the potential's cell as it was.", "A label such as Ba1 counts that element's sites, in the structure's order.", "The formation energy is relative to bcc Ba, black P (measured enthalpies usually start from red P or else from white P, which lies higher) and O₂ molecules.", "The gap in r²SCAN is typically 20 to 30% too narrow, by our tests."], "values": {"formation_energy_eV_per_atom": -2.953, "energy_above_hull_meV_per_atom": 66, "cohesive_energy_eV_per_atom": 5.75, "band_gap_eV": 6.15, "gap_is_direct": false, "least_direct_gap_eV": 6.23, "density_g_per_cm3": 4.44, "volume_Å3_per_atom": 15.26, "magnetic_order": "none", "dimensions_of_bonding": 3, "is_polar": true, "nearest_neighbours_Å": {"P–O": 1.51, "Ba–O": 2.67}, "neighbours": {"Ba1 and Ba2": "10 O at 2.67 to 3.28 Å [more O from 3.80 Å]", "P1 and P2": "4 O at 1.51 to 1.63 Å", "O1, O2, O3 and O5": "1 P at 1.51 to 1.53 Å and 3 Ba at 2.67 to 3.24 Å", "O4": "2 P at 1.62 and 1.63 Å (168° apart) and 2 Ba at 3.08 and 3.16 Å", "O6 and O7": "1 P at 1.51 to 1.52 Å and 3 Ba (2 at 2.71 to 2.79 and 1 at 3.22 to 3.28 Å)"}, "shortest_distances_of_other_pairs_Å": {"Ba–P": 3.4, "Ba–Ba": 3.79}, "lowest_mixture_of_other_formulas": [{"formula": "Ba3P4O13", "space_group": "P-1", "share_of_atoms": 0.606, "formation_energy_eV_per_atom": -2.891, "structure_is_from": "the Materials Project"}, {"formula": "Ba3(PO4)2", "space_group": "R-3m", "share_of_atoms": 0.394, "formation_energy_eV_per_atom": -3.151, "structure_is_from": "the Materials Project"}], "energy_above_that_mixture_meV_per_atom": 41}, "measured": ["Measured on Ba2P2O7 (phase not stated): density 3.9 g/cm³ (listed as specific gravity).", "Measured on Ba2P2O7 (Pnma): volume 16.36 Å³/atom (296 K, diffraction).", "Measured on Ba2P2O7 (Pnma): volume 16.33 Å³/atom (298 K, diffraction)."], "structure": {"cell": {"a": 4.7, "b": 5.655, "c": 6.744, "alpha": 107.01, "beta": 101.47, "gamma": 88.69}, "sites": [["Ba", "1a", 0, 0, 0], ["Ba", "1a", 0.3112, 0.5883, 0.4224], ["P", "1a", 0.5888, 0.4824, 0.9283], ["P", "1a", 0.7268, 0.1093, 0.4977], ["O", "1a", 0.4238, 0.0293, 0.3662], ["O", "1a", 0.4167, 0.3156, 0.0035], ["O", "1a", 0.4263, 0.6891, 0.8565], ["O", "1a", 0.6922, 0.3106, 0.719], ["O", "1a", 0.8785, 0.8964, 0.5662], ["O", "1a", 0.8897, 0.2551, 0.3979], ["O", "1a", 0.8712, 0.5797, 0.0849]], "relaxed_in": "r²SCAN", "before_relaxation": {"source": "a calculated one from the Open Quantum Materials Database", "space_group": "P1", "cell": {"a": 4.742, "b": 5.619, "c": 6.482, "alpha": 105.35, "beta": 99.2, "gamma": 90.09}, "sites": [["Ba", "1a", 0, 0, 0], ["Ba", "1a", 0.2878, 0.5833, 0.4315], ["P", "1a", 0.5871, 0.4868, 0.9399], ["P", "1a", 0.7016, 0.0995, 0.4948], ["O", "1a", 0.4034, 0.0204, 0.365], ["O", "1a", 0.4109, 0.331, 0.0348], ["O", "1a", 0.4359, 0.7, 0.8684], ["O", "1a", 0.6583, 0.2982, 0.7193], ["O", "1a", 0.8491, 0.8838, 0.5642], ["O", "1a", 0.8732, 0.2482, 0.3903], ["O", "1a", 0.8776, 0.5731, 0.0801]]}}, "notes_on_the_results": {"notes": ["DFT reaches this structure both by itself and after a learned potential has taken the relaxation's first steps. No distortion of lower symmetry was looked for, except any that an order of spins or orbitals brings, so the crystal may be unstable against one.", "Through its 10 O, each Ba shares faces with 1 Ba and 1 P, edges with 6 Ba and 2 P, and corners with 3 Ba and 4 P. Through its 4 O, each P shares a face with 1 Ba, edges with 2 Ba, and corners with 4 Ba and 1 P (P–O–P 168°).", "The crystal lies 66 meV per atom above another structure of this formula, a measured one (COD 2228584) in space group Pnma. That structure has a formation energy of −3.018 eV per atom and 16.5 Å³ per atom, and is listed with 44 atoms in its primitive cell. On its own mesh of k-points, that structure's gap is 5.9 eV in r²SCAN.", "No moments survive from a start with parallel spins.", "The band gap is indirect, from the zone-boundary point k = (0.5, 0, −0.5) to Γ. The least direct gap lies at Γ. Here k is in the reciprocal axes of the conventional cell."]}, "run_times": {"relaxation_and_ground_state": ["The learned potential PET-MAD, first guess at the structure, which DFT may not use (11 atoms): 14 s on 4 vCPUs (AMD EPYC).", "r²SCAN single point, 2 runs (11 atoms, spin-polarised): 23 s (54 k-points) and 27 s (60 k-points) on 4 vCPUs (Intel Xeon).", "r²SCAN single point (11 atoms, 240 k-points): 10 s on 16 vCPUs (AMD EPYC).", "r²SCAN relaxation, 3 runs (11 atoms): from 8 s (45 k-points, 6 steps) to 19 s (60 k-points, 14 steps) on 16 vCPUs (AMD EPYC), summing to 39 s.", "r²SCAN single point with band energies (11 atoms, 60 k-points, bands at 202 k-points): 10 s on 16 vCPUs (AMD EPYC).", "r²SCAN single point with band energies, 2 runs (11 atoms, 60 k-points): 15 s (bands at 15 k-points) and 24 s (bands at 44 k-points) on 4 vCPUs (Intel Xeon).", "Together these used 23 vCPU-minutes."]}}